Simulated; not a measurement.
{"material": "amorphous HfSiO₄", "defect": "P in place of Hf", "method": "These results are calculated by density functional theory, in the hybrid HSE06 unless a key names another functional. The film is modelled by 6 periodic cells, with no surface, which were chosen from 8 for a low energy, a wide gap and few dangling bonds. First the learned potential PET-MAD-S 1.6 quenched them from the melt at about 70 K/ps, with springs to keep hot anions from pairing. r²SCAN then aged each by keeping whichever of over 100 local disturbances lowered it, and r²SCAN+rVV10 relaxed it to zero stress. Plain r²SCAN then relaxed its atoms once more. Each site is a random Hf atom of a cell. The film only relaxes about the defect, and isn't melted or annealed with it, so an impurity that was there during growth may be bonded otherwise. Our plane-wave PAW DFT code relaxed each charge at fixed volume and spin, first in r²SCAN (500 eV) from distorted starts and from the neighbouring charges' structures, and then in HSE06 (450 eV) from the best of those, at Γ. Spin–orbit coupling and zero-point motion are left out. Charged cells have Kumagai and Oba's correction, and vertical levels that of Gake et al., both in our own code, with the film's dielectric constants from perturbation theory in r²SCAN, at Γ in one to three of its cells.", "known_error": "In our tests, mostly on vacancies, H and main-group guests in oxides and nitrides, a site's thermodynamic level in HSE06 moved by 0.05 eV in VASP at the same structures (root mean square), by 0.2 in a cell four times as large, and by 0.2 with 60% more starts, which moved a mean of six sites by 0.1. Most hardly moved, and a few by 1 eV or more. Those starts moved HSE06's vertical levels by 0.4 eV, and formation energies in both HSE06 and r²SCAN by 0.2, apart from two sites in Si₃N₄. Where we compared them, HSE06's gaps of such cells lay from about 1.5 eV under measured ones (SiO₂ and AlN) to about 1 over (Nb₂O₅), so whether a level near an edge is in a real film's gap isn't settled.", "check_against_measurements": "In HSE06, eleven vertical levels in amorphous oxides were 0.9 eV from measured absorption, photoemission and detrapping energies (root mean square), which misses our bar of 0.6, though an absorption also has the attraction that these leave out. The error in a change was 1.2 eV, against 2.1 for predicting none. HSE06's thermodynamic levels in two silicate glasses failed against redox potentials in melts: under 80% of pairs were in order, and changes were worse than predicting none. A melt compensates each charge and these cells don't, and the errors follow the defect's charge, by about 1 eV for each unit.", "definitions": "A level is the Fermi level at which two relaxed charges are equal in energy, whatever barrier lies between them. A vertical level keeps the atoms of its first charge, and has no attraction between electron and hole. Each method's edges are its own highest filled and lowest empty levels of the same cell with nothing added. They can be tail states, and they and the film's own traps can lie on the miscoordinated atoms that a fast quench leaves. U is the level at which a charge gains an electron less that at which it loses one. It is given only at sites where every carrier is on or beside the defect, and the spin on the P changes in both steps with no bond between anions made or broken, so its mean needn't be the difference of the mean levels. A carrier counts as spread if under about half of it lies in a sphere of 15 atoms' volume. So small a cell can't hold a shallow, hydrogen-like state. A state with no unpaired electron is spin-restricted. Each method has its own state of each charge, which is the lowest that it found, except that one with a spread carrier has to be 0.7 eV lower to count, and one with a carrier trapped elsewhere 0.5 eV. Charges that weren't tried can be lower, as the film itself can trap further carriers. A bond is any contact within 0.45 Å of the covalent radii's sum that no third atom bridges at over 80°. Formation energies have the Fermi level at the method's own valence edge, and exchange atoms with black P and hcp Hf. They leave out what the glass itself gained, where undoing the defect shows a gain. If the P held all the change, its formal valence would be the charge plus 4. An atom's spin or share is that in its Voronoi cell.", "charges_tried": ["+1", "0", "−1"], "site": "4 of 6", "place_angstrom": [5.61, 5.52, 9.22], "bonds_of_the_Hf_that_was_there_in_r2scan": "O at 1.94, O at 1.98, O at 2.09, O at 2.14, O at 2.24, O at 2.34 Å", "the_host_cells_atoms_by_number_of_bonds_in_r2scan": {"Hf": {"5": 4, "6": 9, "7": 5}, "O": {"2": 37, "3": 33, "4": 2}, "Si": {"4": 18}}, "structure_before_relaxing_made_from_the_r2scan_host": {"lattice_angstrom": [[11.671, 0.136, -0.065], [0.136, 11.793, 0.113], [-0.066, 0.114, 11.023]], "positions_angstrom": {"Hf1": [11.41, 11.2, 8.56], "Hf2": [4.65, 9.94, 5.41], "Hf3": [6.62, 8.73, 2.95], "Hf4": [5.67, 0.86, 3.98], "Hf5": [9.27, 8.8, 1.05], "Hf6": [10.23, 3.2, 1.16], "Hf7": [3.83, 8.27, 1.97], "Hf8": [5.29, 6.45, 5.55], "Hf9": [6.31, 8.98, 8.08], "Hf10": [10.28, 2.3, 8.36], "Hf11": [6.39, 11.01, 0.47], "Hf12": [8.24, 10.66, 5.15], "Hf13": [5.71, 2.35, 0.66], "Hf14": [7.97, 11.83, 8.65], "Hf15": [9.15, 7.39, 5.7], "Hf16": [7.79, 4.68, 6.71], "Hf17": [9.25, 2.15, 4.93], "O18": [7.54, 10.64, 6.95], "O19": [0.67, 1.09, 8.43], "O20": [11.48, 3.58, 7.49], "O21": [1.17, 6.86, 9.68], "O22": [1.81, 2.32, 6.34], "O23": [0.93, 4.69, 5.54], "O24": [10.71, 7.82, 8.32], "O25": [3.38, 10.98, 4.02], "O26": [9.76, 3.53, 10.1], "O27": [8.96, 8.13, 10.3], "O28": [9.8, 1.26, 1.34], "O29": [9.29, 5.88, 3.7], "O30": [0.27, 10.84, 6.74], "O31": [4.72, 10.29, 7.57], "O32": [9.98, 5.2, 1.3], "O33": [6.14, 0.87, 2.03], "O34": [3.28, 0.73, 7.89], "O35": [2.2, 9.01, 2.75], "O36": [5.1, 0.8, 10.74], "O37": [0.75, 9.47, 9.25], "O38": [7.55, 3.04, 0.27], "O39": [1.28, 7.79, 7.23], "O40": [2.63, 3.85, 2.88], "O41": [7.49, 4.55, 8.91], "O42": [5.82, 8.44, 6.19], "O43": [0.48, 3.04, 1.47], "O44": [7.77, 3.82, 4.8], "O45": [8.24, 8.19, 7.69], "O46": [6.71, 10.28, 9.63], "O47": [8.19, 11.91, 10.83], "O48": [2.85, 3.02, 0.34], "O49": [10.01, 11.86, 4.85], "O50": [3.21, 7.4, 0.32], "O51": [4.95, 3.49, 9.88], "O52": [6.02, 0.78, 8.04], "O53": [11.15, 2.63, 5.03], "O54": [9.58, 10.19, 8.83], "O55": [1.72, 5.28, 0.78], "O56": [2.62, 9.2, 5.48], "O57": [9.0, 2.96, 6.75], "O58": [11.02, 7.04, 5.2], "O59": [4.76, 8.36, 3.94], "O60": [8.16, 2.05, 8.95], "O61": [5.77, 5.23, 7.15], "O62": [3.35, 5.34, 9.81], "O63": [4.64, 2.51, 4.15], "O64": [10.49, 0.72, 9.95], "O65": [5.55, 7.44, 8.97], "O66": [5.17, 9.63, 1.46], "O67": [9.67, 0.57, 7.51], "O68": [6.45, 5.68, 0.0], "O69": [5.45, 6.95, 2.13], "O70": [7.2, 4.95, 2.42], "O71": [1.85, 6.92, 4.72], "O72": [10.32, 10.45, 0.78], "O73": [4.59, 5.15, 4.21], "O74": [0.56, 10.4, 4.23], "O75": [7.75, 9.99, 1.79], "O76": [9.26, 3.27, 3.03], "O77": [0.17, 5.55, 3.18], "O78": [9.28, 5.81, 6.89], "O79": [6.27, 10.54, 4.17], "O80": [7.31, 6.32, 5.37], "O81": [7.77, 7.42, 1.72], "O82": [2.49, 3.04, 8.75], "O83": [10.49, 7.73, 2.14], "O84": [10.0, 9.55, 5.61], "O85": [8.04, 8.71, 4.37], "O86": [7.51, 0.94, 4.7], "O87": [4.97, 3.69, 1.9], "O88": [4.8, 0.22, 5.76], "O89": [3.67, 6.99, 6.59], "Si90": [9.37, 8.56, 8.81], "Si91": [6.72, 6.18, 1.47], "Si92": [3.33, 3.66, 9.94], "Si93": [0.61, 7.98, 8.66], "Si94": [10.43, 6.18, 2.49], "Si95": [9.82, 11.92, 0.34], "Si96": [11.12, 10.73, 5.34], "Si97": [4.7, 0.16, 7.4], "Si98": [4.22, 3.85, 3.33], "Si99": [2.11, 9.98, 4.02], "Si100": [0.49, 3.26, 6.1], "Si101": [2.05, 1.76, 7.84], "Si102": [0.53, 5.99, 4.7], "Si103": [2.3, 6.34, 10.68], "Si104": [8.12, 3.38, 9.85], "Si105": [1.89, 3.8, 1.45], "Si106": [8.33, 4.56, 3.47], "Si107": [2.34, 7.66, 6.06], "P108": [5.61, 5.52, 9.22]}}, "gap_in_hse06_ev": 5.93, "gap_in_r2scan_ev": 4.77, "levels": [{"charges": "+1/0", "above_valence_edge_in_hse06_ev": 4.39, "below_conduction_edge_in_hse06_ev": 1.55, "above_valence_edge_in_r2scan_ev": 3.34}, {"charges": "0/−1", "above_valence_edge_in_hse06_ev": 2.08, "below_conduction_edge_in_hse06_ev": 3.86, "above_valence_edge_in_r2scan_ev": 1.37}, {"charges": "+1/−1", "above_valence_edge_in_hse06_ev": 3.23, "below_conduction_edge_in_hse06_ev": 2.7, "above_valence_edge_in_r2scan_ev": 2.36}], "vertical_levels": [{"from_charge": "0", "to_charge": "+1", "above_valence_edge_in_hse06_ev": -0.21, "below_conduction_edge_in_hse06_ev": 6.14, "notes_on_hse06": ["Here it lies within the valence band."]}, {"from_charge": "0", "to_charge": "−1", "above_valence_edge_in_hse06_ev": 4.03, "below_conduction_edge_in_hse06_ev": 1.91}, {"from_charge": "−1", "to_charge": "0", "above_valence_edge_in_hse06_ev": 0.41, "below_conduction_edge_in_hse06_ev": 5.53}], "u_by_charge_in_hse06_ev": {"0": -2.31}, "states_in_hse06": [{"charge": "+1", "unpaired_electrons": 0, "lowest_of_the_charges_tried_at_fermi_levels": "below 3.23 eV", "formation_energy_in_r2scan_ev": 3.8, "correction_included_in_hse06_ev": -0.06, "bonds_of_the_added_P": "O at 1.48, O at 1.51, O at 1.53, O at 1.59 Å", "unpaired_electrons_tried_in_either_method": [0], "starts": {"HSE06": 1, "r²SCAN": 12}, "largest_force_ev_per_angstrom": 0.038, "relaxed_positions_of_atoms_that_moved_over_0.15_angstrom": {"Hf2": [4.64, 9.63, 5.44], "Hf3": [6.73, 8.57, 3.08], "Hf4": [5.36, 0.61, 3.88], "Hf5": [9.49, 9.14, 1.1], "Hf6": [10.09, 3.44, 1.28], "Hf8": [5.25, 6.36, 5.21], "Hf9": [6.58, 9.06, 7.9], "Hf10": [10.15, 2.24, 8.43], "Hf11": [6.58, 10.91, 0.64], "Hf14": [7.56, 11.98, 8.89], "Hf15": [9.32, 7.59, 5.61], "Hf16": [7.62, 4.39, 6.7], "Hf17": [9.08, 2.24, 4.66], "O20": [11.25, 3.47, 7.41], "O21": [1.13, 6.94, 9.96], "O22": [1.63, 2.21, 6.28], "O24": [10.85, 7.48, 8.33], "O25": [3.53, 10.9, 3.87], "O27": [8.65, 6.65, 9.66], "O28": [9.58, 1.49, 1.38], "O29": [9.38, 6.16, 3.73], "O30": [0.2, 11.07, 6.78], "O31": [4.78, 10.13, 7.58], "O32": [10.13, 5.46, 1.27], "O33": [5.68, 0.61, 1.86], "O34": [3.08, 0.5, 7.79], "O36": [6.11, 0.83, 10.39], "O37": [0.58, 9.44, 9.21], "O38": [7.48, 3.18, 0.33], "O39": [1.58, 7.75, 7.46], "O40": [2.55, 3.54, 2.84], "O41": [7.39, 4.7, 8.98], "O42": [6.25, 8.44, 6.05], "O43": [0.3, 3.1, 1.54], "O44": [7.63, 3.99, 4.74], "O45": [8.59, 8.37, 7.67], "O47": [8.5, 11.6, 10.87], "O48": [2.56, 2.94, 0.22], "O51": [4.77, 3.2, 10.01], "O52": [5.76, 0.82, 7.87], "O53": [10.99, 2.61, 4.92], "O54": [9.56, 8.98, 10.14], "O55": [1.75, 5.28, 0.99], "O56": [2.48, 9.32, 5.44], "O57": [8.84, 2.68, 6.62], "O58": [11.17, 7.09, 5.43], "O59": [4.76, 8.22, 3.88], "O60": [8.0, 2.22, 8.92], "O61": [5.84, 5.14, 6.59], "O62": [3.11, 5.23, 9.83], "O63": [4.55, 2.35, 4.14], "O64": [10.68, 0.85, 10.14], "O65": [6.37, 7.08, 8.66], "O67": [9.51, 0.28, 8.02], "O68": [6.6, 5.86, -0.17], "O69": [5.49, 6.95, 1.96], "O70": [7.39, 5.05, 2.12], "O71": [2.0, 6.79, 4.95], "O72": [10.61, 10.75, 1.21], "O73": [4.36, 5.03, 4.09], "O74": [0.62, 10.65, 4.23], "O75": [7.86, 10.05, 1.97], "O76": [9.2, 3.65, 3.09], "O77": [0.24, 5.76, 3.27], "O78": [8.71, 5.93, 6.55], "O79": [6.27, 10.36, 4.22], "O80": [7.02, 6.45, 4.18], "O81": [7.84, 7.6, 1.48], "O82": [2.53, 2.96, 8.61], "O83": [10.57, 7.94, 2.16], "O84": [10.09, 9.69, 5.63], "O85": [8.3, 8.82, 4.32], "O86": [7.34, 0.87, 4.46], "O87": [4.98, 3.54, 1.92], "O88": [4.64, -0.04, 5.7], "O89": [3.98, 7.6, 6.36], "Si90": [9.46, 7.93, 8.95], "Si91": [6.83, 6.33, 1.38], "Si93": [0.67, 7.9, 8.78], "Si94": [10.53, 6.37, 2.51], "Si95": [9.97, 12.05, 0.5], "Si96": [11.14, 10.92, 5.33], "Si97": [4.54, 0.0, 7.31], "Si98": [4.12, 3.65, 3.29], "Si100": [0.32, 3.16, 6.04], "Si103": [2.31, 6.26, 10.8], "Si106": [8.09, 5.09, 3.59], "Si107": [2.42, 7.8, 6.12], "P108": [7.2, 6.19, 9.51]}}, {"charge": "0", "unpaired_electrons": 1, "carriers": "on or beside the defect", "formation_energy_in_r2scan_ev": 7.15, "bonds_of_the_added_P": "O at 1.52, O at 1.53, O at 1.64 Å", "atoms_with_most_spin": [{"atom": "P108", "spin": 0.56}, {"atom": "O65", "spin": 0.12, "from_the_added_atom_angstrom": 1.5, "bonds": "P at 1.52, Hf at 2.11 Å"}, {"atom": "O51", "spin": 0.11, "from_the_added_atom_angstrom": 2.5, "bonds": "Si at 1.61, Hf at 2.10 Å"}], "other_minima": [{"uncorrected_energy_over_this_in_hse06_ev": 0.11, "unpaired_electrons": 1}], "unpaired_electrons_tried_in_either_method": [1], "starts": {"HSE06": 2, "r²SCAN": 23}, "largest_force_ev_per_angstrom": 0.029, "relaxed_positions_of_atoms_that_moved_over_0.15_angstrom": {"Hf2": [4.67, 9.71, 5.5], "Hf3": [6.68, 8.6, 3.08], "Hf4": [5.48, 0.68, 3.97], "Hf6": [10.2, 3.23, 1.32], "Hf8": [5.16, 6.43, 5.32], "Hf9": [6.53, 8.94, 7.99], "Hf13": [5.48, 2.27, 0.64], "Hf15": [9.4, 7.69, 5.68], "Hf16": [7.68, 4.52, 6.75], "Hf17": [9.23, 2.23, 4.77], "O21": [1.01, 6.95, 9.87], "O24": [10.82, 7.91, 8.21], "O25": [3.58, 11.01, 3.97], "O26": [9.6, 3.54, 10.14], "O27": [9.12, 8.1, 10.28], "O29": [9.3, 6.08, 3.76], "O30": [0.32, 11.07, 6.71], "O31": [4.8, 10.09, 7.65], "O33": [5.97, 0.7, 2.03], "O34": [3.24, 0.54, 7.91], "O36": [5.03, 0.66, 10.72], "O38": [7.34, 2.93, 0.29], "O39": [1.53, 7.76, 7.4], "O40": [2.54, 3.63, 2.88], "O41": [7.37, 4.67, 9.04], "O42": [6.15, 8.39, 6.11], "O44": [7.68, 4.07, 4.76], "O45": [8.46, 8.28, 7.64], "O46": [6.79, 10.15, 9.63], "O53": [11.14, 2.53, 5.16], "O56": [2.48, 9.38, 5.43], "O58": [11.19, 7.04, 5.42], "O60": [8.01, 2.14, 8.86], "O61": [5.85, 5.25, 6.72], "O62": [3.08, 5.33, 9.79], "O63": [4.51, 2.35, 4.23], "O65": [6.27, 7.04, 8.89], "O69": [5.34, 6.85, 2.0], "O70": [7.33, 4.97, 2.25], "O71": [1.97, 6.87, 4.86], "O73": [4.34, 5.03, 4.22], "O74": [0.67, 10.74, 4.16], "O76": [9.46, 3.22, 3.12], "O78": [8.75, 6.01, 6.49], "O79": [6.3, 10.39, 4.25], "O80": [6.89, 6.56, 4.21], "O81": [7.69, 7.44, 1.57], "O82": [2.63, 2.96, 8.73], "O84": [10.16, 9.72, 5.59], "O85": [8.29, 8.8, 4.34], "O87": [4.98, 3.56, 2.03], "O88": [4.8, -0.01, 5.84], "O89": [3.89, 7.61, 6.42], "Si90": [9.51, 8.62, 8.83], "Si96": [11.21, 10.97, 5.28], "Si97": [4.68, -0.02, 7.46], "Si98": [4.1, 3.67, 3.39], "Si99": [2.18, 10.19, 3.96], "Si104": [8.0, 3.31, 9.95], "Si106": [7.86, 5.31, 3.73], "Si107": [2.36, 7.85, 6.07], "P108": [6.12, 5.64, 9.45]}}, {"charge": "−1", "unpaired_electrons": 0, "carriers": "on or beside the defect", "lowest_of_the_charges_tried_at_fermi_levels": "above 3.23 eV", "formation_energy_in_r2scan_ev": 8.51, "correction_included_in_hse06_ev": 0.37, "bonds_of_the_added_P": "O at 1.55, O at 1.59, O at 1.91 Å", "unpaired_electrons_tried_in_either_method": [0, 2], "starts": {"HSE06": 1, "r²SCAN": 31}, "largest_force_ev_per_angstrom": 0.02, "relaxed_positions_of_atoms_that_moved_over_0.15_angstrom": {"Hf2": [4.68, 9.7, 5.5], "Hf3": [6.69, 8.58, 3.08], "Hf4": [5.46, 0.67, 3.96], "Hf6": [10.01, 3.24, 1.3], "Hf8": [5.13, 6.41, 5.26], "Hf9": [6.56, 8.95, 7.98], "Hf15": [9.41, 7.7, 5.69], "Hf16": [7.66, 4.57, 6.82], "Hf17": [9.17, 2.27, 4.8], "O21": [1.02, 6.97, 9.87], "O24": [10.85, 7.93, 8.2], "O25": [3.59, 11.03, 3.96], "O27": [9.17, 8.11, 10.28], "O29": [9.29, 6.07, 3.77], "O30": [0.32, 11.08, 6.69], "O31": [4.8, 10.09, 7.65], "O33": [6.04, 0.66, 2.05], "O34": [3.23, 0.54, 7.88], "O35": [2.24, 9.18, 2.71], "O36": [5.13, 0.63, 10.74], "O39": [1.55, 7.77, 7.39], "O40": [2.47, 3.63, 2.87], "O41": [7.39, 4.65, 8.97], "O42": [6.16, 8.41, 6.09], "O43": [0.27, 3.01, 1.55], "O44": [7.65, 4.08, 4.8], "O45": [8.5, 8.32, 7.62], "O46": [6.82, 10.17, 9.62], "O48": [2.55, 2.97, 0.29], "O49": [9.99, 12.01, 4.78], "O51": [4.8, 3.32, 10.13], "O55": [1.55, 5.27, 0.96], "O56": [2.49, 9.39, 5.42], "O58": [11.2, 7.05, 5.43], "O61": [5.84, 5.28, 6.64], "O62": [2.98, 5.25, 9.88], "O63": [4.46, 2.33, 4.19], "O65": [6.34, 7.18, 8.93], "O69": [5.38, 6.88, 1.98], "O70": [7.29, 4.96, 2.26], "O71": [1.97, 6.88, 4.84], "O73": [4.32, 5.01, 4.14], "O74": [0.68, 10.77, 4.15], "O78": [8.76, 6.04, 6.5], "O79": [6.3, 10.38, 4.24], "O80": [6.88, 6.56, 4.2], "O82": [2.62, 2.95, 8.69], "O84": [10.18, 9.74, 5.55], "O85": [8.29, 8.8, 4.34], "O87": [4.9, 3.48, 1.97], "O88": [4.8, -0.02, 5.83], "O89": [3.9, 7.62, 6.39], "Si90": [9.54, 8.64, 8.83], "Si96": [11.21, 11.0, 5.26], "Si97": [4.68, -0.02, 7.46], "Si98": [4.04, 3.64, 3.33], "Si99": [2.2, 10.21, 3.94], "Si102": [0.63, 5.96, 4.81], "Si103": [2.13, 6.27, 10.8], "Si105": [1.69, 3.72, 1.46], "Si106": [7.84, 5.29, 3.74], "Si107": [2.36, 7.87, 6.05], "P108": [5.91, 5.77, 9.41]}}]}